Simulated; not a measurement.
{"material": "BaTiO₃/NaNbO₃ on KTaO₃(001)", "family": "junctions of perovskite oxides", "design": {"substrate": "KTaO3", "face": "001", "first": "BaTiO3", "second": "NaNbO3"}, "junction": "BaTiO₃/NaNbO₃ on KTaO₃(001)", "structure": "perovskite", "substrate": "KTaO₃", "face": "(001)", "method": {"program": "dft", "version": "0.2.0 for most permittivities and relaxations of superlattices", "settings": "PAW at 520 eV. Each layer is relaxed in r²SCAN as a strained bulk crystal. Its band edges are those of a dielectric-dependent hybrid, which is PBE0 with its share of exact exchange set once to the inverse of the layer's electronic permittivity in r²SCAN. r²SCAN adds the shifts from a finer k-mesh and from spin–orbit coupling. The potentials at the atoms of an r²SCAN superlattice line up the two layers, whose middles are held while the interfaces relax, and the barriers are the mean of its two interfaces'."}, "check_against_measurements": {"summary": "The barrier for holes was compared with five measured junctions (Schafranek et al., 2011; Treske et al., 2015; Baniecki et al., 2017; Kim et al., 2019; Hoffmann et al., 2026), which are too few for a verdict. Two of the five are photoemission values that their authors think 0.3 and 0.4 eV too small, and two more junctions were left out since laboratories disagree. Its mean error was 0.58 eV in a value, more than the measured values' mean size of 0.34 eV, and 0.43 eV in a change between two junctions, which beats predicting no change (0.73 eV) only through one of the five. Two barriers calculated as 1.1 eV were measured as 0.16 and 0.30 eV, and one calculated as −0.54 eV as 0.15 eV. HSE06, which hadn't been chosen beforehand, did better on the same five, with 0.37 eV in a value and 0.16 eV in a change. The barrier for electrons did worse than predicting no change, with a mean error of 1.2 eV on six junctions, whose values were derived from valence offsets and gaps, or from tunnelling fits that their authors call underestimates (Kim et al., 2017 and 2019; Cho et al., 2021). Alloys and the gaps are unchecked.", "properties": {"barrier for holes": {"bar": "missed, with too few cases, an error in a change of 0.43 eV, against a bar of 0.35 and 0.73 for predicting no change, and an error in a value of 0.58 eV, against a bar of 0.17", "least_change_taken_as_resolved": "0.75 eV"}}, "failed": {"barrier for electrons": "an error in a change of 0.83 eV, against a bar of 0.13 and 0.27 for predicting no change"}}, "warnings": "An alloy is one small ordered cell, the interfaces are undoped, and the atoms don't vibrate. Whether a layer could be grown, or would relax its strain, separate or take another structure, is untested. Each bulk layer keeps a centre of inversion, so a ferroelectric is calculated unpolarised. The superlattice's free planes can polarise. In five junctions with a titanate, barring their moves in the plane changed the r²SCAN line-up by up to 0.05 eV. Relaxed in the DFT code's r²SCAN, eleven alloys' lattice constants lay from 0.1% below to 0.8% above the interpolated ones, so an alloy's strains can be out by that much. Two B cations in equal amounts are in rock-salt order, whose gap may be far from a random alloy's. The layers share an AO plane at one interface and a BO₂ plane at the other, and the barriers are the mean of the two. Those planes leave no charge even where the cations' valences differ, so any electron gas is left out.", "definitions": "The barrier for electrons is the second layer's conduction edge less the first's, and that for holes is the first's valence edge less the second's. Of the four methods, the last is the result, and the only one that the check against measurements speaks of. The substrate only sets the lattice in the plane. Strain is positive under tension, against a lattice that in an alloy is interpolated linearly between calculated ones.", "barriers_from_the_first_layer_into_the_second_eV": {"r²SCAN": {"electrons": -0.067, "holes": 0.036}, "HSE06": {"electrons": -0.196, "holes": 0.0}, "dielectric-dependent hybrid": {"electrons": -0.113, "holes": 0.069}, "that hybrid with spin–orbit coupling": {"electrons": -0.125, "holes": 0.075}}, "calculated_alignment": "between straddling and staggered, as one barrier is under 0.1 eV", "layers": [{"material": "BaTiO₃", "is_an_ordered_model_of_an_alloy": false, "strains_along_the_cell_vectors_in_the_plane_percent": [-0.11, -0.11], "principal_strains_in_the_plane_percent": [-0.11, -0.11], "strain_along_the_growth_percent": 0.07, "mean_bonds_A": {"Ti–O": 1.996}, "mean_B_O_B_angles_degrees": {"in the plane": 180.0, "across the plane": 180.0}, "electronic_permittivity_r2scan": 6.04, "share_of_exact_exchange": 0.166, "orbitals_of_the_edges_r2scan": {"valence": {"O 2p": 1.0}, "conduction": {"Ti 3d": 1.0}}, "gap_eV": {"r²SCAN": 2.173, "HSE06": 3.223, "dielectric-dependent hybrid": 3.212, "that hybrid with spin–orbit coupling": 3.197}, "structure_before_relaxing_A": {"symbols": ["O", "O", "O", "O", "O", "O", "O", "O", "O", "O", "O", "O", "Ti", "Ti", "Ti", "Ti", "Ba", "Ba", "Ba", "Ba"], "cell": [[5.643, 0.0, 0.0], [0.0, 5.643, 0.0], [0.0, 0.0, 7.993095]], "positions": [[1.269675, 1.551825, -0.19985], [4.091175, 1.269675, 0.19985], [1.551825, 4.373325, -0.19985], [4.373325, 4.091175, 0.19985], [0.282118, 0.0, 1.998274], [2.539382, 2.8215, 1.998274], [1.269675, 1.551825, 4.196397], [4.091175, 1.269675, 3.796698], [1.551825, 4.373325, 4.196397], [4.373325, 4.091175, 3.796698], [-0.282118, 0.0, 5.994821], [3.103618, 2.8215, 5.994821], [0.0, 0.0, 0.0], [2.8215, 2.8215, 0.0], [0.0, 0.0, 3.996547], [2.8215, 2.8215, 3.996547], [2.8215, 0.0, 1.998274], [0.0, 2.8215, 1.998274], [2.8215, 0.0, 5.994821], [0.0, 2.8215, 5.994821]]}, "structure_after_relaxing_A": {"symbols": ["O", "O", "O", "O", "O", "O", "O", "O", "O", "O", "O", "O", "Ti", "Ti", "Ti", "Ti", "Ba", "Ba", "Ba", "Ba"], "cell": [[5.643, 0.0, 0.0], [0.0, 5.643, 0.0], [0.0, 0.0, 7.993716]], "positions": [[1.410785, 1.410812, 7.993655], [4.232285, 1.410688, 6.1e-05], [1.410715, 4.232312, 7.993655], [4.232215, 4.232188, 6.1e-05], [7.4e-05, 4.6e-05, 1.998429], [2.821426, 2.821546, 1.998429], [1.410785, 1.410812, 3.996919], [4.232285, 1.410688, 3.996797], [1.410715, 4.232312, 3.996919], [4.232215, 4.232188, 3.996797], [5.642926, -4.6e-05, 5.995287], [2.821574, 2.821454, 5.995287], [0.0, 0.0, 0.0], [2.8215, 2.8215, 0.0], [0.0, 0.0, 3.996858], [2.8215, 2.8215, 3.996858], [2.821514, -8e-06, 1.998429], [-1.4e-05, 2.821492, 1.998429], [2.821486, 8e-06, 5.995287], [1.4e-05, 2.821508, 5.995287]]}}, {"material": "NaNbO₃", "is_an_ordered_model_of_an_alloy": false, "strains_along_the_cell_vectors_in_the_plane_percent": [2.75, 2.75], "principal_strains_in_the_plane_percent": [2.75, 2.75], "strain_along_the_growth_percent": -0.6, "mean_bonds_A": {"Nb–O": 1.999}, "mean_B_O_B_angles_degrees": {"in the plane": 164.4, "across the plane": 156.8}, "electronic_permittivity_r2scan": 5.62, "share_of_exact_exchange": 0.178, "orbitals_of_the_edges_r2scan": {"valence": {"O 2p": 0.999}, "conduction": {"O 2p": 0.034, "Nb 4d": 0.963}}, "gap_eV": {"r²SCAN": 2.142, "HSE06": 3.027, "dielectric-dependent hybrid": 3.168, "that hybrid with spin–orbit coupling": 3.147}, "structure_before_relaxing_A": {"symbols": ["O", "O", "O", "O", "O", "O", "O", "O", "O", "O", "O", "O", "Nb", "Nb", "Nb", "Nb", "Na", "Na", "Na", "Na"], "cell": [[5.643, 0.0, 0.0], [0.0, 5.643, 0.0], [0.0, 0.0, 7.641623]], "positions": [[1.269675, 1.551825, -0.191037], [4.091175, 1.269675, 0.191037], [1.551825, 4.373325, -0.191037], [4.373325, 4.091175, 0.191037], [0.282155, 0.0, 1.910406], [2.539345, 2.8215, 1.910406], [1.269675, 1.551825, 4.011849], [4.091175, 1.269675, 3.629774], [1.551825, 4.373325, 4.011849], [4.373325, 4.091175, 3.629774], [-0.282155, 0.0, 5.731217], [3.103655, 2.8215, 5.731217], [0.0, 0.0, 0.0], [2.8215, 2.8215, 0.0], [0.0, 0.0, 3.820811], [2.8215, 2.8215, 3.820811], [2.8215, 0.0, 1.910406], [0.0, 2.8215, 1.910406], [2.8215, 0.0, 5.731217], [0.0, 2.8215, 5.731217]]}, "structure_after_relaxing_A": {"symbols": ["O", "O", "O", "O", "O", "O", "O", "O", "O", "O", "O", "O", "Nb", "Nb", "Nb", "Nb", "Na", "Na", "Na", "Na"], "cell": [[5.643, 0.0, 0.0], [0.0, 5.643, 0.0], [0.0, 0.0, 7.720411]], "positions": [[1.410083, 1.41151, 7.446484], [4.231583, 1.40999, 0.273927], [1.411417, 4.23301, 7.446484], [4.232917, 4.23149, 0.273927], [0.396273, 4.8e-05, 1.930103], [2.425227, 2.821548, 1.930103], [1.410083, 1.41151, 4.134132], [4.231583, 1.40999, 3.586278], [1.411417, 4.23301, 4.134132], [4.232917, 4.23149, 3.586278], [5.246727, -4.8e-05, 5.790308], [3.217773, 2.821452, 5.790308], [0.0, 0.0, -0.0], [2.8215, 2.8215, -0.0], [-0.0, 0.0, 3.860205], [2.8215, 2.8215, 3.860205], [2.866687, -0.000634, 1.930103], [-0.045187, 2.820866, 1.930103], [2.776313, 0.000634, 5.790308], [0.045187, 2.822134, 5.790308]]}}], "superlattice": {"thicknesses_A": {"BaTiO₃": 22.0, "NaNbO₃": 25.1}, "atoms_held": [1, 3, 6, 8, 11, 14, 17, 20, 23, 26, 29, 31, 34, 36, 39, 42, 45, 48, 51, 53, 56, 59, 63, 66, 70, 73, 76, 79, 82, 85, 89, 92, 95, 98, 102, 105, 108, 111, 115, 118], "structure_before_relaxing_A": {"symbols": ["O", "O", "O", "O", "O", "O", "O", "O", "O", "O", "O", "O", "O", "O", "O", "O", "O", "O", "O", "O", "O", "O", "O", "O", "O", "O", "O", "O", "O", "O", "O", "O", "O", "Ti", "Ti", "Ti", "Ti", "Ti", "Ti", "Ti", "Ti", "Ti", "Ti", "Ti", "Ba", "Ba", "Ba", "Ba", "Ba", "Ba", "Ba", "Ba", "Ba", "Ba", "Ba", "O", "O", "O", "O", "O", "O", "O", "O", "O", "O", "O", "O", "O", "O", "O", "O", "O", "O", "O", "O", "O", "O", "O", "O", "O", "O", "O", "O", "O", "O", "O", "O", "O", "O", "O", "O", "O", "O", "O", "Nb", "Nb", "Nb", "Nb", "Nb", "Nb", "Nb", "Nb", "Nb", "Nb", "Nb", "Nb", "Nb", "Na", "Na", "Na", "Na", "Na", "Na", "Na", "Na", "Na", "Na", "Na", "Na", "Na"], "cell": [[5.643, 0.0, 0.0], [0.0, 5.643, 0.0], [0.0, 0.0, 47.074055]], "positions": [[1.410785, 1.410812, 47.073994], [1.410785, 1.410812, 7.993655], [1.410785, 1.410812, 15.987371], [4.232285, 1.410688, 7.993777], [4.232285, 1.410688, 15.987493], [1.410715, 4.232312, 47.073994], [1.410715, 4.232312, 7.993655], [1.410715, 4.232312, 15.987371], [4.232215, 4.232188, 7.993777], [4.232215, 4.232188, 15.987493], [7.4e-05, 4.6e-05, 1.998429], [7.4e-05, 4.6e-05, 9.992145], [7.4e-05, 4.6e-05, 17.985861], [2.821426, 2.821546, 1.998429], [2.821426, 2.821546, 9.992145], [2.821426, 2.821546, 17.985861], [1.410785, 1.410812, 3.996919], [1.410785, 1.410812, 11.990635], [1.410785, 1.410812, 19.984351], [4.232285, 1.410688, 3.996797], [4.232285, 1.410688, 11.990513], [4.232285, 1.410688, 19.984229], [1.410715, 4.232312, 3.996919], [1.410715, 4.232312, 11.990635], [1.410715, 4.232312, 19.984351], [4.232215, 4.232188, 3.996797], [4.232215, 4.232188, 11.990513], [4.232215, 4.232188, 19.984229], [5.642926, 5.642954, 5.995287], [5.642926, 5.642954, 13.989003], [2.821574, 2.821454, 5.995287], [2.821574, 2.821454, 13.989003], [2.821574, 2.821454, 21.982719], [-0.0, -0.0, -0.0], [-0.0, -0.0, 7.993716], [-0.0, -0.0, 15.987432], [2.8215, 2.8215, 7.993716], [2.8215, 2.8215, 15.987432], [-0.0, -0.0, 3.996858], [-0.0, -0.0, 11.990574], [-0.0, -0.0, 19.98429], [2.8215, 2.8215, 3.996858], [2.8215, 2.8215, 11.990574], [2.8215, 2.8215, 19.98429], [2.821514, 5.642992, 1.998429], [2.821514, 5.642992, 9.992145], [2.821514, 5.642992, 17.985861], [5.642986, 2.821492, 1.998429], [5.642986, 2.821492, 9.992145], [5.642986, 2.821492, 17.985861], [2.821486, 8e-06, 5.995287], [2.821486, 8e-06, 13.989003], [1.4e-05, 2.821508, 5.995287], [1.4e-05, 2.821508, 13.989003], [1.4e-05, 2.821508, 21.982719], [1.410083, 1.41151, 23.638895], [1.410083, 1.41151, 31.359306], [1.410083, 1.41151, 39.079717], [4.231583, 1.40999, 24.186749], [4.231583, 1.40999, 31.90716], [4.231583, 1.40999, 39.627571], [4.231583, 1.40999, 0.273927], [1.411417, 4.23301, 23.638895], [1.411417, 4.23301, 31.359306], [1.411417, 4.23301, 39.079717], [4.232917, 4.23149, 24.186749], [4.232917, 4.23149, 31.90716], [4.232917, 4.23149, 39.627571], [4.232917, 4.23149, 0.273927], [0.396273, 4.8e-05, 25.842925], [0.396273, 4.8e-05, 33.563336], [0.396273, 4.8e-05, 41.283747], [2.425227, 2.821548, 25.842925], [2.425227, 2.821548, 33.563336], [2.425227, 2.821548, 41.283747], [1.410083, 1.41151, 28.046954], [1.410083, 1.41151, 35.767365], [1.410083, 1.41151, 43.487776], [4.231583, 1.40999, 27.4991], [4.231583, 1.40999, 35.219511], [4.231583, 1.40999, 42.939922], [1.411417, 4.23301, 28.046954], [1.411417, 4.23301, 35.767365], [1.411417, 4.23301, 43.487776], [4.232917, 4.23149, 27.4991], [4.232917, 4.23149, 35.219511], [4.232917, 4.23149, 42.939922], [5.246727, 5.642952, 21.982719], [5.246727, 5.642952, 29.70313], [5.246727, 5.642952, 37.423541], [5.246727, 5.642952, 45.143952], [3.217773, 2.821452, 29.70313], [3.217773, 2.821452, 37.423541], [3.217773, 2.821452, 45.143952], [-0.0, -0.0, 23.912822], [-0.0, -0.0, 31.633233], [-0.0, -0.0, 39.353644], [2.8215, 2.8215, 23.912822], [2.8215, 2.8215, 31.633233], [2.8215, 2.8215, 39.353644], [2.8215, 2.8215, 0.0], [-0.0, -0.0, 27.773027], [-0.0, -0.0, 35.493438], [-0.0, -0.0, 43.213849], [2.8215, 2.8215, 27.773027], [2.8215, 2.8215, 35.493438], [2.8215, 2.8215, 43.213849], [2.866687, 5.642366, 25.842925], [2.866687, 5.642366, 33.563336], [2.866687, 5.642366, 41.283747], [5.597813, 2.820866, 25.842925], [5.597813, 2.820866, 33.563336], [5.597813, 2.820866, 41.283747], [2.776313, 0.000634, 21.982719], [2.776313, 0.000634, 29.70313], [2.776313, 0.000634, 37.423541], [2.776313, 0.000634, 45.143952], [0.045187, 2.822134, 29.70313], [0.045187, 2.822134, 37.423541], [0.045187, 2.822134, 45.143952]]}, "structure_after_relaxing_A": {"symbols": ["O", "O", "O", "O", "O", "O", "O", "O", "O", "O", "O", "O", "O", "O", "O", "O", "O", "O", "O", "O", "O", "O", "O", "O", "O", "O", "O", "O", "O", "O", "O", "O", "O", "Ti", "Ti", "Ti", "Ti", "Ti", "Ti", "Ti", "Ti", "Ti", "Ti", "Ti", "Ba", "Ba", "Ba", "Ba", "Ba", "Ba", "Ba", "Ba", "Ba", "Ba", "Ba", "O", "O", "O", "O", "O", "O", "O", "O", "O", "O", "O", "O", "O", "O", "O", "O", "O", "O", "O", "O", "O", "O", "O", "O", "O", "O", "O", "O", "O", "O", "O", "O", "O", "O", "O", "O", "O", "O", "O", "Nb", "Nb", "Nb", "Nb", "Nb", "Nb", "Nb", "Nb", "Nb", "Nb", "Nb", "Nb", "Nb", "Na", "Na", "Na", "Na", "Na", "Na", "Na", "Na", "Na", "Na", "Na", "Na", "Na"], "cell": [[5.643, 0.0, 0.0], [0.0, 5.643, 0.0], [0.0, 0.0, 47.074055]], "positions": [[1.438249, 1.399128, 47.007095], [1.410785, 1.410812, 7.993655], [1.467986, 1.430117, 15.982322], [4.232285, 1.410688, 7.993777], [4.290327, 1.39616, 15.989712], [1.458152, 4.21484, 46.984436], [1.410715, 4.232312, 7.993655], [1.467332, 4.217491, 15.985334], [4.232215, 4.232188, 7.993777], [4.290376, 4.252549, 15.993127], [0.055531, -0.024701, 2.042175], [7.4e-05, 4.6e-05, 9.992145], [0.014982, 0.011434, 17.988022], [2.808017, 2.807605, 1.979822], [2.821426, 2.821546, 9.992145], [2.808943, 2.82198, 17.983733], [1.464629, 1.425188, 4.013926], [1.410785, 1.410812, 11.990635], [1.359986, 1.38873, 20.017953], [4.275361, 1.383372, 3.991332], [4.232285, 1.410688, 11.990513], [4.173006, 1.442953, 19.970764], [1.464178, 4.194401, 4.016877], [1.410715, 4.232312, 11.990635], [1.364688, 4.265567, 19.994843], [4.273804, 4.23604, 3.995319], [4.232215, 4.232188, 11.990513], [4.192144, 4.20766, 19.938543], [5.652039, 5.637687, 6.019632], [5.642926, 5.642954, 13.989003], [2.837503, 2.814665, 5.998853], [2.821574, 2.821454, 13.989003], [2.884708, 2.900803, 21.995679], [-0.159979, -0.013442, -0.074992], [0.0, 0.0, 7.993716], [-0.091343, 0.002618, 15.983855], [2.8215, 2.8215, 7.993716], [2.726936, 2.82353, 15.982913], [-0.105672, -0.012561, 3.965572], [0.0, 0.0, 11.990574], [0.123701, -0.000582, 19.969612], [2.71616, 2.811114, 4.037435], [2.8215, 2.8215, 11.990574], [2.953528, 2.833996, 19.960707], [2.774548, 5.628841, 2.007612], [2.821514, 5.642992, 9.992145], [2.833531, 5.649939, 18.001825], [5.605134, 2.804239, 2.01451], [5.642986, 2.821492, 9.992145], [5.653759, 2.823821, 17.974581], [2.805577, -0.00552, 6.010724], [2.821486, 8e-06, 13.989003], [-0.019528, 2.815491, 6.010907], [1.4e-05, 2.821508, 13.989003], [0.059343, 2.818276, 21.869549], [1.557917, 1.253799, 23.721745], [1.410083, 1.41151, 31.359306], [1.544582, 1.253771, 39.08338], [4.373865, 1.588832, 24.074497], [4.231583, 1.40999, 31.90716], [4.415867, 1.577821, 39.598211], [4.273023, 1.358415, 0.096551], [1.230776, 4.089602, 23.89149], [1.411417, 4.23301, 31.359306], [1.271542, 4.074194, 39.084033], [4.079755, 4.379931, 24.12026], [4.232917, 4.23149, 31.90716], [4.044857, 4.400152, 39.608868], [4.282464, 4.211991, 0.07624], [0.282302, 0.05917, 25.875498], [0.396273, 4.8e-05, 33.563336], [0.352696, -0.071295, 41.267005], [2.486109, 2.713278, 25.866135], [2.425227, 2.821548, 33.563336], [2.499668, 2.731649, 41.251502], [1.199328, 1.590075, 28.078707], [1.410083, 1.41151, 35.767365], [1.227911, 1.593229, 43.398605], [4.048784, 1.245288, 27.589775], [4.231583, 1.40999, 35.219511], [4.06087, 1.192293, 42.985777], [1.583929, 4.399341, 27.996523], [1.411417, 4.23301, 35.767365], [1.618665, 4.394782, 43.382755], [4.375045, 4.074175, 27.509744], [4.232917, 4.23149, 35.219511], [4.416366, 4.03035, 43.020106], [5.460493, 5.621607, 21.969545], [5.253872, 5.537444, 29.713323], [5.246727, 5.642952, 37.423541], [5.503456, 5.602328, 45.125684], [3.199135, 2.773732, 29.703968], [3.217773, 2.821452, 37.423541], [3.107168, 2.716964, 45.118112], [0.155266, 0.029061, 23.908843], [0.0, 0.0, 31.633233], [0.00746, 0.19509, 39.348492], [2.949582, 2.883384, 23.947726], [2.8215, 2.8215, 31.633233], [2.805157, 3.018881, 39.332187], [2.728903, 2.812832, -0.060545], [-0.038275, 0.224174, 27.800735], [0.0, 0.0, 35.493438], [-0.196244, -0.031535, 43.177466], [2.855573, 3.031698, 27.780047], [2.8215, 2.8215, 35.493438], [2.620137, 2.845554, 43.201903], [2.850324, 5.834176, 25.813011], [2.866687, 5.642366, 33.563336], [2.728832, 5.840941, 41.225278], [5.745178, 2.985552, 25.868021], [5.597813, 2.820866, 33.563336], [5.584863, 2.979477, 41.220172], [2.982829, 0.014441, 21.722844], [2.785193, 0.191908, 29.694348], [2.776313, 0.000634, 37.423541], [2.54397, 0.116108, 45.145129], [0.030702, 3.026922, 29.712243], [0.045187, 2.822134, 37.423541], [-0.164804, 2.836305, 45.13721]]}}, "run_times": ["r²SCAN relaxation of a strained layer in the DFT code, 4 runs (20 atoms): 16 to 62 s each on 16 vCPUs (AMD EPYC, Intel Xeon).", "r²SCAN bands and permittivity of a strained layer in the DFT code, 2 runs (20 atoms): 61 to 179 s each on 16 vCPUs (AMD EPYC, Intel Xeon).", "r²SCAN, HSE06, dielectric-dependent hybrid and spin–orbit levels of a strained layer in the DFT code, 2 runs (20 atoms): 120 to 224 s each on 16 vCPUs (AMD EPYC, Intel Xeon).", "r²SCAN relaxation of the superlattice (120 atoms): 321 s on 16 vCPUs (AMD EPYC)."]}